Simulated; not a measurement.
{"formula": "La3In4Ga2", "space_group": "C2/m", "property": "Bader charges", "method": {"name": "r²SCAN, with Bader's analysis of the density", "program": "our DFT code", "known_error": "In our tests on over 100 crystals, our DFT code's and VASP's mean charges of an element differed by 0.01 e in the median, and by about 0.3 e at most, in perchlorates, where our DFT code's match a calculation with all the electrons."}, "notes": ["A Bader charge is not an oxidation state: in a salt it's usually smaller, and in an alloy it also counts how the atoms share the space.", "Our own script averages the atoms' charges, and gives any maximum of the density on a bond between two like atoms of a non-metal or metalloid to those atoms.", "Electrons between the atoms, as in an electride, count as an atom's unless the density has a maximum there."], "structure": {"cell": {"a": 12.094, "b": 4.606, "c": 9.21, "beta": 101.87}, "sites": [["La", "2a", 0, 0, 0], ["La", "4i", 0.3302, 0, 0.338], ["In", "4i", 0.0429, 0, 0.3693], ["In", "4i", 0.2894, 0, 0.9447], ["Ga", "4i", 0.367, 0, 0.6965]], "relaxed_in": "r²SCAN", "starting_structure": "a calculated one from the Alexandria database"}, "values": {"mean_charges_e": {"La": 1.44, "In": -0.71, "Ga": -0.75}, "mean_basin_volumes_Å3": {"La": 25.7, "In": 30.5, "Ga": 25.9}}, "ground_state": {"method": "r²SCAN", "program": "our DFT code", "energy_above_hull_meV_per_atom": 36, "magnetic_order": "none"}, "run_times": {"this_property": ["Our DFT code, r²SCAN single point with Bader charges (9 atoms, 384 k-points): 18 s on 16 vCPUs (AMD EPYC)."]}}